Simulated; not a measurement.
{"formula": "Sc6CoP2", "space_group": "P-62m", "property": "plasma frequency and Fermi velocity", "method": {"name": "r²SCAN", "program": "The DFT code and BoltzTraP2 26.3.1", "known_error": "In our tests on 28 metals, its plasma frequencies missed the measured ones by 13% in the median and were mostly too high, most of all in the magnets Fe and FeSn, at 1.7 and 2.6 times the measured."}, "notes": ["BoltzTraP2 interpolated the bands from 120 irreducible k-points. The sums over the Fermi surface are at 300 K, without spin–orbit coupling. The plasma frequency is Drude's, unscreened. All electrons are taken to have one mean free path λ, which isn't calculated. Correlations that make electrons heavier are left out.", "These are the figures of the magnetic order that is given, and can change much with that order.", "The remaining notes are on the crystal's structure and ground state.", "r²SCAN puts the magnetic metals Cr, Fe and Co too low in energy beside many of their compounds, so one that has been made can seem unstable, most of all where that element is among its competing phases.", "r²SCAN can give a metal moments that are too large, or that the real one lacks, and can choose the wrong order."], "structure": {"cell": {"a": 7.21, "c": 3.758}, "sites": [["Sc", "3f", 0.4089, 0, 0], ["Sc", "3g", 0.7511, 0, 0.5], ["Co", "1a", 0, 0, 0], ["P", "2d", "1/3", "2/3", 0.5]], "relaxed_in": "r²SCAN", "starting_structure": "a calculated one from the Open Quantum Materials Database"}, "values": {"plasma_frequency_eV": 2.07, "rms_fermi_velocity_1e5_m_per_s": 2.47, "resistivity_times_mean_free_path_1e-16_ohm_m2": 30.3, "lowest_plasma_frequency_eV": 1.38, "highest_plasma_frequency_eV": 3.01, "resistivity_times_mean_free_path_along_best_axis_1e-16_ohm_m2": 15.4, "resistivity_times_mean_free_path_along_worst_axis_1e-16_ohm_m2": 59.1, "spin_polarisation_of_current_percent": 40}, "ground_state": {"method": "r²SCAN", "program": "dft", "energy_above_hull_meV_per_atom": 37, "magnetic_order": "ferromagnetic"}, "notes_on_the_results": {"notes": ["The plasma frequency is 1.38 eV in the ab plane and 3.01 along c, with a root mean square of 2.07.", "The resistivity times λ is 59.1 × 10⁻¹⁶ Ω m² in the ab plane and 15.4 along c, with a harmonic mean of 30.3.", "The mean plasma frequency is 1.73 eV for the majority spin and 1.14 eV for the minority spin, which add in squares. In these sums the two spins have 0.38 and 0.13 states per eV and atom, with root-mean-square velocities of 2.39 and 2.71 × 10⁵ m/s. With one relaxation time, the current's spin polarisation is 40%, in favour of the majority spin."]}, "run_times": {"this_property": ["r²SCAN single point with band energies, 3 runs (9 atoms, 637 k-points, spin-polarised): from 21 s (bands at 120 k-points) to 35 s (bands at 320 k-points) on 16 vCPUs (AMD EPYC), summing to 81 s.", "BoltzTraP2, band interpolation and Boltzmann transport, 2 runs (9 atoms, 14 bands): 4 s (56 irreducible k-points) and 4 s (120 irreducible k-points) on 4 vCPUs (AMD EPYC).", "Together these used 22 vCPU-minutes."]}}